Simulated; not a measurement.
{"formula": "B4C", "space_group": "Cm", "property": "the electronic and static permittivities, Born charges and optical vibrations at Γ", "method": {"name": "the dielectric response, starting from the crystal as relaxed in r²SCANh", "program": "our DFT code", "run_in": "r²SCANh", "as_run": ["Our DFT code calculated the response to a field and the vibrations at Γ by perturbation theory in r²SCANh, for the relaxed crystal. The force constants come from a coarser k-mesh than usual, and are corrected by the change that r²SCAN shows between the two."], "by_quantity": ["birefringence: r²SCANh, of the electrons alone, at long wavelengths; in size", "refractive index: r²SCANh, of the electrons alone, at long wavelengths"], "in_general": "Perturbation theory gives the electronic permittivity and, except in most magnets, the Born charges. Where it can't take the ground state's functional, another stands in. Harmonic vibrations give the ions' part. Against measurements, r²SCAN's electronic permittivity was typically 5% off (HSE06's 2%), at worst 31% high or 66% low, and the top frequency 3%. Across 120 crystals, r²SCAN's static permittivity was typically 4% off below 20, and 21% above. Our DFT code gives the electrons' response and force constants. A repeat uses VASP. Our own scripts take slopes where runs give only forces or Berry phases, impose symmetry and sum rules, find the modes, and apply Gonze and Lee's formulas.", "caveats": ["Real boron carbide has mostly B₁₁C icosahedra and C–B–C chains, and is rhombohedral because the C takes different places in different icosahedra. In this ordered monoclinic model it always takes the same."]}, "notes": ["Our DFT code calculated the response to a field and the vibrations at Γ by perturbation theory in r²SCANh, for the relaxed crystal. The force constants come from a coarser k-mesh than usual, and are corrected by the change that r²SCAN shows between the two."], "structure": {"cell": {"a": 8.737, "b": 5.586, "c": 5.037, "beta": 118.8}, "sites": [["B", "2a", 0, 0, 0], ["B", "2a", 0.1853, 0, 0.6572], ["B", "2a", 0.3835, 0, 0.6314], ["B", "2a", 0.694, 0, 0.8084], ["B", "4b", 0.0249, 0.1624, 0.3241], ["B", "4b", 0.1328, 0.2567, 0.1186], ["B", "4b", 0.251, 0.2543, 0.5143], ["B", "4b", 0.3567, 0.1609, 0.3041], ["C", "2a", 0.1965, 0, 0.9947], ["C", "2a", 0.573, 0, 0.9236], ["C", "2a", 0.8177, 0, 0.7008]], "relaxed_in": "r²SCANh", "starting_structure": "a calculated one from the Materials Project"}, "values": {"electronic_permittivity": 6.56, "static_permittivity": 7.6, "refractive_index": 2.561, "birefringence": 0.033, "lowest_optical_vibration_at_Γ_in_cm⁻¹": 395, "highest_vibration_at_Γ_without_the_longitudinal_shift_in_cm⁻¹": 1630, "highest_vibration_at_Γ_with_the_longitudinal_shift_in_cm⁻¹": 1661}, "notes_on_the_results": {"notes": ["Electronic permittivity ε∞, with the ions held: 6.60 along b, and from 6.45 to 6.62 in the plane of a and c, with a mean of 6.56. Well below the gap and above the vibrations, the mean gives a refractive index of 2.561, and the birefringence is 0.033.", "Born charges in e, as means over directions, with their range over an element's sites: B −0.20 to +2.40, C −1.88 to −0.72.", "Static permittivity, with the ions free and the cell held: 7.95 along b, and from 7.01 to 7.79 in the plane of a and c, with a mean of 7.58. Of the 1.03 that the ions add to the mean, 0.25 comes from the vibration at 429 cm⁻¹ (kinetic energy 98% B), 0.24 from that at 395 cm⁻¹ (92% B) and 0.09 from that at 1124 cm⁻¹ (70% B and 30% C). The polar vibrations' mean frequency, weighted by what each adds and taken over inverse squares, is 538 cm⁻¹.", "Optical vibrations at Γ, without the longitudinal shift, run from 395 to 1630 cm⁻¹, and number 42. The lowest one's kinetic energy is 92% B, and the highest one's 64% B and 36% C. With the field that a long polar wave brings, the highest frequency in any direction is 1661 cm⁻¹."]}, "run_times": {"this_calculation": ["Our DFT code, r²SCANh DFPT Γ-point phonons with their ground state (15 atoms, 36 k-points): 9.8 min on 16 vCPUs (Intel Xeon).", "Our DFT code, r²SCAN DFPT Γ-point phonons with their ground state, 2 runs (15 atoms): 2.4 min (36 k-points) and 2.6 min (80 k-points) on 16 vCPUs (Intel Xeon).", "Our DFT code, r²SCANh single point (15 atoms, 24 k-points): 10 s on 16 vCPUs (AMD EPYC).", "Our DFT code, r²SCANh DFPT permittivity and Born charges with their ground state, 2 runs (15 atoms): 44 s (24 k-points) and 3.3 min (105 k-points) on 16 vCPUs.", "Together these used 5.1 vCPU-hours."]}}